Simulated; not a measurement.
{"formula": "C13H15NO2", "space_group": "P-1", "property": "band gap under pressure", "method": {"name": "r²SCAN+rVV10, from cells of slightly less and more volume with the shape and atoms relaxed, at 0 K", "program": "dft", "known_error": "In our tests of r²SCAN on nine mostly stiff crystals without moments, the gap's dE/d ln V was on average 1.0 eV from the measured one and its dE/dP 7 meV per GPa, though a soft crystal's error per GPa can be many times that."}, "notes": ["Its molecules, chains or layers are only weakly bound to one another, so the modulus, and any slope per GPa, is rough.", "The remaining notes are on the crystal's structure and ground state.", "In a crystal of molecules, the gap in r²SCAN+rVV10 was typically 35 to 45% narrower than by G₀W₀ in our tests."], "values": {"gap_slope_with_pressure_meV_per_GPa": -103, "gap_slope_with_log_volume_eV": 1.3, "least_direct_gap_slope_with_log_volume_eV": 1.28, "hydrostatic_bulk_modulus_GPa": 12.6}, "structure": {"cell": {"a": 6.451, "b": 8.774, "c": 9.838, "alpha": 72.44, "beta": 86.11, "gamma": 82.56}, "sites": [["C", "2i", -0.0033, 0.1431, 0.1639], ["C", "2i", 0.083, 0.7219, 0.1511], ["C", "2i", 0.053, 0.038, 0.2955], ["C", "2i", 0.0887, 0.4484, 0.328], ["C", "2i", 0.082, 0.3024, 0.9141], ["C", "2i", 0.1445, 0.5389, 0.6957], ["C", "2i", 0.1662, 0.6132, 0.2891], ["C", "2i", 0.1465, 0.1904, 0.0542], ["C", "2i", 0.1974, 0.44, 0.8448], ["C", "2i", 0.262, 0.9759, 0.3206], ["C", "2i", 0.3543, 0.1261, 0.0813], ["C", "2i", 0.4136, 0.0191, 0.2124], ["C", "2i", 0.4883, 0.1987, 0.5199], ["H", "2i", 0.0628, 0.995, 0.6189], ["H", "2i", 0.122, 0.6713, 0.3731], ["H", "2i", 0.1207, 0.3809, 0.4391], ["H", "2i", 0.1654, 0.8066, 0.8535], ["H", "2i", 0.1588, 0.8297, 0.1014], ["H", "2i", 0.1727, 0.3787, 0.2619], ["H", "2i", 0.1941, 0.6579, 0.674], ["H", "2i", 0.2344, 0.4823, 0.6211], ["H", "2i", 0.3376, 0.6012, 0.2824], ["H", "2i", 0.3798, 0.1086, 0.5341], ["H", "2i", 0.4235, 0.0287, 0.7718], ["H", "2i", 0.4397, 0.272, 0.5915], ["H", "2i", 0.4735, 0.159, -0.0019], ["H", "2i", 0.4563, 0.3992, 0.0849], ["H", "2i", 0.4886, 0.2741, 0.4096], ["O", "2i", 0.3028, 0.875, 0.4536], ["O", "2i", 0.4449, 0.5998, 0.842], ["N", "2i", 0.3406, 0.4689, 0.9159]], "relaxed_in": "r²SCAN+rVV10", "starting_structure": "a measured one from the Crystallography Open Database"}, "ground_state": {"method": "r²SCAN+rVV10", "program": "dft", "energy_above_hull_meV_per_atom": 225, "band_gap_eV": 3.2, "magnetic_order": "none"}, "notes_on_the_results": {"notes": ["With 2% less and more volume (steps of 0.02 in ln V), and the shape and atoms relaxed, the pressure changes by +0.27 and −0.23 GPa, which is a bulk modulus of 12.6 GPa. Each 1% of volume changes a by 0.21%, b by 0.38% and c by 0.47%, and the angles too.", "The r²SCAN+rVV10 gap changes by −27 meV when squeezed and by +25 meV when stretched, so dE/d ln V is 1.30 eV and dE/dP is −103.2 meV per GPa.", "The least direct gap changes by −26 meV when squeezed and by +25 meV when stretched, so its dE/d ln V is 1.28 eV and its dE/dP is −101.7 meV per GPa.", "The remaining notes are on the crystal's structure and ground state.", "Its volume ends 8% smaller than in the measured structure from which it began. The calculation leaves out thermal and zero-point expansion."]}, "run_times": {"this_property": ["r²SCAN+rVV10 relaxation in a fixed cell, 11 runs (62 atoms, 80 k-points): from 25 s (1 step) to 2.2 min (10 steps) on 16 vCPUs, summing to 14 min.", "r²SCAN+rVV10 single point with band energies, 3 runs (62 atoms, 24 k-points): from 19 s (bands at 57 k-points) to 38 s (bands at 80 k-points) on 16 vCPUs (Intel Xeon), summing to 80 s.", "Together these used 4.1 vCPU-hours."]}}